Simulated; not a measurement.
{"formula": "Fe6NiGaN2", "space_group": "Fm-3m", "property": "plasma frequency and Fermi velocity", "method": {"name": "r²SCAN", "program": "The DFT code and BoltzTraP2 26.3.1", "known_error": "In our tests on 28 metals, its plasma frequencies missed the measured ones by 13% in the median and were mostly too high, most of all in the magnets Fe and FeSn, at 1.7 and 2.6 times the measured."}, "notes": ["BoltzTraP2 interpolated the bands from 165 irreducible k-points. The sums over the Fermi surface are at 300 K, without spin–orbit coupling. The plasma frequency is Drude's, unscreened. All electrons are taken to have one mean free path λ, which isn't calculated. Correlations that make electrons heavier are left out.", "These are the figures of the magnetic order that is given, and can change much with that order.", "The remaining notes are on the crystal's structure and ground state.", "r²SCAN can give a metal moments that are too large, or that the real one lacks, and can choose the wrong order."], "values": {"plasma_frequency_eV": 3.11, "rms_fermi_velocity_1e5_m_per_s": 2.07, "resistivity_times_mean_free_path_1e-16_ohm_m2": 14.2, "spin_polarisation_of_current_percent": 34}, "structure": {"cell": {"a": 7.561}, "sites": [["Fe", "24d", 0, 0.25, 0.25], ["Ni", "4a", 0, 0, 0], ["Ga", "4b", 0.5, 0.5, 0.5], ["N", "8c", 0.25, 0.25, 0.25]], "relaxed_in": "r²SCAN", "starting_structure": "a calculated one, made by putting other elements into a structure from the Materials Project or the Crystallography Open Database and relaxing it with the learned potential PET-OMat"}, "ground_state": {"method": "r²SCAN", "program": "dft", "energy_above_hull_meV_per_atom": 147, "magnetic_order": "ferromagnetic"}, "notes_on_the_results": {"notes": ["The mean plasma frequency is 2.54 eV for the majority spin and 1.79 eV for the minority spin, which add in squares. In these sums the two spins have 0.08 and 0.85 states per eV and atom, with root-mean-square velocities of 5.67 and 1.25 × 10⁵ m/s. With one relaxation time, the current's spin polarisation is 34%, in favour of the majority spin."]}, "run_times": {"this_property": ["r²SCAN single point with band energies (10 atoms, 9×9×9 k-mesh, bands at 35 k-points, spin-polarised): 19 s on 4 vCPUs (AMD EPYC).", "r²SCAN single point with band energies, 4 runs (10 atoms, 9×9×9 k-mesh, spin-polarised): from 10 s (bands at 72 k-points) to 28 s (bands at 320 k-points) on 16 vCPUs (AMD EPYC), summing to 76 s.", "BoltzTraP2, band interpolation and Boltzmann transport, 3 runs (10 atoms, 11 bands): from 9 s (72 irreducible k-points) to 10 s (35 irreducible k-points) on 4 vCPUs (AMD EPYC), summing to 28 s.", "Together these used 23 vCPU-minutes."]}}